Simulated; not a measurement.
{"step": "CO* → C* + O*", "covered_by": "CO*, 12 in the cell, or 9.6 a nm²", "face": "tetragonal WSi₂(112)", "about": "Part of a network of reactions for the thermal atomic layer deposition of WSi2 on itself. The slab was cut from the crystal at rev-vdW-DF2's lattice (a = 3.226, c = 7.858 Å), and is 8.4 Å thick, with its lowest 57% of atoms held and Si outermost. In rev-vdW-DF2 it had the lowest surface energy of 19 endings of 9 low-index faces that aren't polar, each in its smallest cell, at chemical potentials midway between those of the film's equilibria with its two neighbouring solids. In rev-vdW-DF2's tests of this slab with Cl, CO and an adatom, a finer k-mesh than the energies' moved an energy of adsorption by up to 0.005 eV (0.3%), a wider cell (where the site was the same) by 0.04 eV (2.4%), and more held layers by 0.09 eV (5.5%), where the percentages are of those energies' mean size. Its outer atoms shift off their symmetric places, in patterns that lie within 0.02 eV a cell of one another. The film is taken to be this form of the crystal, though it may grow in another, or be amorphous.", "method": "Plane-wave PAW DFT in our DFT code. rev-vdW-DF2 made the structures and vibrations, from starts that learned potentials proposed, and r²SCAN+rVV10, optB88-vdW and RPBE are single points on those structures. optB88-vdW is close kin to rev-vdW-DF2, so their agreement shows little. RPBE has no dispersion, so it binds large fragments too weakly, to the slab and to each other. A star marks what is adsorbed. Energies are electronic, with no zero-point energy unless they say so. PET-MAD ran with D3 dispersion. The slab is W24Si60, with its lowest 48 atoms held, in a cell of 1.24 nm² by 25 Å, with a dipole correction. Its k-mesh is 2×2 shifted for structures and 3×3 for energies, which are extrapolated from a Gaussian smearing of 0.2 eV. Each energy had a search for lower electronic states. rev-vdW-DF2's also tested for a magnet, and the other methods have spin only where it found one. In a bond or a structure the slab's atoms are marked (s) and the layer's (l), and z is from the slab's highest atom under the layer alone. Atoms count as bonded within 1.22 times the sum of their covalent radii plus 0.1 Å, and hollows of different stacking aren't told apart. Wavenumbers are with the slab held still, so by the reduced mass the stretch of a bond to one of its atoms is too low, by up to about half where that atom is much the lighter. The layer is held still too, so the stretch of a heavy atom's bond to one of its light atoms can be several times too low. The layer's copies are spectators, and whatever the equation names is added to them. Every structure has that same count, which stay whole on the slab but are arranged anew, and its energy is taken against the layer alone, as its own search arranged it, which needn't be the lowest way. What is added can squeeze the spectators into the rest of a small cell, which can cost more than on a wide face at this coverage. Only a metal atom that is added, bare or in a complex, may bond to spectators, and not if one of its ligands is their like. Any other bond to one counts as another species, and so as another step. Whether such a layer would form, or last at a process's temperature, isn't tested here. Each reactant and product is at its lowest found, in a cell of its own with the whole layer.", "the_layer_alone_in_rev-vdW-DF2": {"copies_by_their_bonds": {"C to 2 Si": 5, "C to 1 W": 3, "C to 1 Si and 1 W": 3, "C to 1 Si": 1}, "it_rebuilds_the_face": "It moves atoms of the slab by up to about 1.7 Å."}, "search": "The learned potential PET-MAD began 18 scans and 40 guesses with the bonds half made, tried tops in 64 further arrangements of the spectators, and refined the lowest. DFT tried 2 of its lowest paths, and a lower one may exist. Moves between sites, of the spectators too, are taken to be faster than the step.", "known_errors": ["Against 15 barriers of small molecules on Ru, Rh, Ir and NiAl, derived from measurements (three are those of functionals that match molecular beams, one of them RPBE), the mean absolute error was 0.41 eV (46% of the mean size) in rev-vdW-DF2, 0.50 (55%) in r²SCAN+rVV10, 0.35 (39%) in optB88-vdW and 0.16 (18%) in RPBE. On average rev-vdW-DF2 put the 7 from the gas 0.56 eV (77%) too low, the 5 splittings on the surface 0.29 eV (31%) too low and the 3 recombinations 0.28 eV (22%) too high. In rev-vdW-DF2, 29 differences between them of over 0.2 eV (0.87 on average) were 58% off, and 86% had the right sign. So rev-vdW-DF2 missed our pass mark (0.2 eV and 25%, with differences under 50% off and 85% right in sign). RPBE met it. Trends between faces are barely tested. No measured case had a halogen, a precursor or a large ligand, or was on Mo or a silicide.", "That check is of clean faces. Among spectators only two values were checked, water's binding among O on Ru and CO's barrier to burning among O on Rh (with 0.44 of a layer, against the measured 0.5), and the mean absolute error was 0.18 eV (20% of the mean size) in rev-vdW-DF2, 0.33 (37%) in r²SCAN+rVV10, 0.18 (21%) in optB88-vdW and 0.27 (30%) in RPBE. These are too few for a pass.", "A lower arrangement may exist. A fragment that is no step's reactant has seldom had such a start.", "Of 161 random states and tops on covered faces, a search twice as long from another seed found one lower by over 0.1 eV for 29 (18%), by 1.12 eV at most, and only a higher one for 25. It found one for 1 of the 2 that had none.", "In 14 random cases with no spin in the narrower cells, VASP's r²SCAN+rVV10 gave the saddles' heights over their two ends within 0.008 eV of this program's on average (1.0% of their mean size), and 0.04 eV at worst."], "outcome": "The top is a saddle that was converged on DFT's forces, with a negative curvature along its mode. DFT relaxations from its two sides gave the structures before and after it. Those could stop at 0.05 eV/Å, so either may be a shelf and no true minimum.", "top_above_the_reactants_eV": {"covered": {"rev-vdW-DF2": 0.98, "r²SCAN+rVV10": 0.93, "optB88-vdW": 0.87, "RPBE": 1.58, "range": "0.71 eV, 65% of their mean size (0.11 eV without RPBE)"}, "clean": {"rev-vdW-DF2": 0.88, "r²SCAN+rVV10": 0.74, "optB88-vdW": 0.86, "RPBE": 1.13}}, "top_above_the_free_molecule_eV": {"covered": {"r²SCAN+rVV10": 0.28, "optB88-vdW": 0.39, "RPBE": 1.76, "signs": "agree"}, "clean": {"rev-vdW-DF2": 0.03, "r²SCAN+rVV10": -0.08, "optB88-vdW": 0.04, "RPBE": 0.73}}, "top_above_the_products_eV": {"covered": {"rev-vdW-DF2": 2.07, "r²SCAN+rVV10": 2.55, "optB88-vdW": 2.04, "RPBE": 2.38, "range": "0.51 eV, 23% of their mean size (0.51 eV without RPBE)"}, "clean": {"rev-vdW-DF2": 1.59, "r²SCAN+rVV10": 1.7, "optB88-vdW": 1.64, "RPBE": 1.55}}, "reaction_energy_eV": {"covered": {"r²SCAN+rVV10": -1.62, "optB88-vdW": -1.16, "RPBE": -0.8, "signs": "agree"}, "clean": {"rev-vdW-DF2": -0.71, "r²SCAN+rVV10": -0.95, "optB88-vdW": -0.78, "RPBE": -0.42}}, "rise_of_the_top_from_the_clean_face_eV": {"r²SCAN+rVV10": 0.36, "optB88-vdW": 0.35, "RPBE": 1.03, "signs": "agree"}, "rates": {"about": "By transition-state theory, at kT/h over the highest in free energy of the top and the two sides, with no tunnelling, diffusion or count of equivalent paths. Where two fragments meet, a constant is per site, and is to be multiplied by both coverages. The adsorbate's atoms vibrate harmonically on a rigid slab, with imaginary modes and those under 50 cm⁻¹ raised to that, which understates the entropy of what is loosely bound. They leave out the layer's own vibrations and the entropy of its arrangements.", "°C": [200, 300, 400], "forward": {"rev-vdW-DF2_zero_point_change_to_the_top_eV": -0.04, "rev-vdW-DF2_prefactor_over_the_top_at_300_°C_per_s": "1.2e+12", "log10_rate_constant_per_s": {"rev-vdW-DF2": [2.2, 3.9, 5.1], "r²SCAN+rVV10": [2.7, 4.3, 5.5], "optB88-vdW": [3.3, 4.8, 5.9], "RPBE": [-4.3, -1.4, 0.6], "range": [7.6, 6.2, 5.3], "range_without_RPBE": [1.1, 0.9, 0.8]}}, "backward": {"rev-vdW-DF2_zero_point_change_to_the_top_eV": -0.03, "rev-vdW-DF2_prefactor_over_the_top_at_300_°C_per_s": "6.3e+12", "log10_rate_constant_per_s": {"rev-vdW-DF2": [-9.0, -5.1, -2.5], "r²SCAN+rVV10": [-14.0, -9.3, -6.0], "optB88-vdW": [-8.6, -4.8, -2.2], "RPBE": [-12.3, -7.9, -4.8], "range": [5.4, 4.5, 3.8], "range_without_RPBE": [5.4, 4.5, 3.8]}}, "from_the_gas": {"about": "Of an ideal gas that is trapped at every collision, and then either leaves or takes this step, on 15 sites a nm². It assumes a free way to where the path begins, which may be a ready hole in the layer, so the real chance may be orders of magnitude lower.", "collisions_per_site_and_s_at_10_Pa": [15000.0, 14000.0, 13000.0], "log10_chance_per_collision_if_the_way_in_is_free": {"rev-vdW-DF2": [-9.9, -8.9, -8.2], "r²SCAN+rVV10": [-7.6, -7.0, -6.5], "optB88-vdW": [-8.8, -8.0, -7.4], "RPBE": [-23.4, -20.0, -17.6], "range": [15.8, 13.0, 11.1], "range_without_RPBE": [2.3, 1.9, 1.7]}}}, "in_rev-vdW-DF2": {"apart": {"CO*": "C to 1 W", "C*": "C to 3 Si", "O*": "O to 2 Si"}, "along_the_path": {"before": {"eV_against_the_top_on_the_structures_mesh": -0.71, "parting_C1–O2_Å": 1.42, "bonded": "C to 3 Si and 1 W; O to 1 Si"}, "top": {"eV_against_the_top_on_the_structures_mesh": 0.0, "parting_C1–O2_Å": 1.92, "bonded": "C to 3 Si and 1 W; O to 2 Si"}, "after": {"eV_against_the_top_on_the_structures_mesh": -0.93, "parting_C1–O2_Å": 2.77, "bonded": "C to 3 Si and 1 W; O to 2 Si"}}, "at_the_top": {"bonds_to_the_slab_Å": {"C1–Si(s)": [1.88, 1.88, 2.21], "C1–W(s)": [2.06], "O2–Si(s)": [1.72, 1.79]}, "bader_charge_e": -3.06, "bader_charges_e": {"C1": -1.65, "O2": -1.41}, "work_function_eV": {"the_layer_alone": 6.15, "with_it": 6.05}, "wavenumbers_cm-1": "234i 411 505 579 606 644", "to_the_nearest_spectators_Å": ["O2–C(l) 2.71", "O2–O(l) 2.74", "C1–C(l) 3.19"], "structure_Å": "C1 0.00 0.00 -0.76; O2 -0.72 -1.13 0.62; Si(s) -1.00 0.22 -2.33; W(s) 1.63 -0.66 -1.83; Si(s) 0.65 1.76 -0.85; Si(s) 0.39 -2.12 -0.25; Si(s) -2.26 -1.43 -0.25; C(l) -3.27 -1.69 1.36; O(l) 1.34 -2.92 0.92; C(l) -1.65 2.49 0.35"}}, "notes": ["In RPBE the reactant lies above the free molecule at this structure, so barriers and rates from that state mean little there."], "doubts": ["Some of these results are doubtful; see the notes after them."], "notes_on_the_results": {"doubts": ["CO*, with the layer, moves an atom of the slab by about 1.68 Å, so it doesn't simply lie on the face as that was cut.", "In rev-vdW-DF2 1 of 5 starts of CO* didn't stay as they were. The lowest of those moved an atom of the surface by 2.6 Å, 0.79 eV below the given state, which may be short-lived.", "C*, with the layer, moves an atom of the slab by about 1.63 Å, so it doesn't simply lie on the face as that was cut.", "In rev-vdW-DF2 3 of 5 starts of C* didn't stay as they were. The lowest of those moved an atom of the surface by 2.5 Å, 0.74 eV below the given state, which may be short-lived.", "C* on the clean face moves distant atoms of the slab by up to 0.41 Å, so its energy may include a change of the face itself.", "O*, with the layer, moves an atom of the slab by about 1.56 Å, so it doesn't simply lie on the face as that was cut.", "In rev-vdW-DF2 2 of 4 starts of O* didn't stay as they were. The lowest of those moved an atom of the surface by 2.6 Å, 0.87 eV below the given state, which may be short-lived.", "O* on the clean face moves distant atoms of the slab by up to 0.49 Å, so its energy may include a change of the face itself.", "The top, with the layer, moves an atom of the slab by about 2.02 Å, so it doesn't simply lie on the face as that was cut.", "The layer itself may not last. In rev-vdW-DF2 a structure of it in which one of the slab's atoms left its site lay 1.03 eV lower, and was set aside.", "The clean face's top moves distant atoms of the slab by up to 0.54 Å, so its energy may include a change of the face itself."]}, "run_times": ["a search for a fragment's layers with the learned potential PET-MAD (140 atoms): 8,206 s on 16 vCPUs (AMD EPYC).", "anneals by molecular dynamics, and relaxations with a learned potential, and not DFT (108 atoms): 87 s on one shared H100.", "relaxations with a learned potential, and not DFT (108 atoms): 2 s on one shared H100.", "rev-vdW-DF2 relaxation of a slab in our DFT code, 5 runs (108 atoms): 124 to 382 s each on 16 vCPUs (AMD EPYC, Intel Xeon).", "rev-vdW-DF2 single point on a slab in our DFT code, with a search for lower electronic states, 3 runs (108 to 110 atoms): 22 to 252 s each on 16 vCPUs (AMD EPYC).", "a search for a fragment's poses with the learned potential PET-MAD (86 atoms): 270 s on 16 vCPUs (AMD EPYC).", "a search for a step's saddles with the learned potential PET-MAD, 2 runs (86 to 110 atoms): 967 to 1,083 s each on 16 vCPUs (AMD EPYC).", "a search for a fragment's poses among spectators with the learned potential PET-MAD (110 atoms): 974 s on 16 vCPUs (Intel Xeon).", "rev-vdW-DF2 search for a saddle and its ends in our DFT code, with the learned potential PET-MAD choosing the steps (110 atoms): 700 s on 16 vCPUs (AMD EPYC).", "r²SCAN+rVV10 single point on a slab in our DFT code, with a search for lower electronic states, 2 runs (108 to 110 atoms): 138 to 177 s each on 16 vCPUs (AMD EPYC).", "optB88-vdW single point on a slab in our DFT code, with a search for lower electronic states, 2 runs (108 to 110 atoms): 64 to 70 s each on 16 vCPUs (AMD EPYC, Intel Xeon).", "RPBE single point on a slab in our DFT code, with a search for lower electronic states, 2 runs (108 to 110 atoms): 51 to 53 s each on 16 vCPUs (AMD EPYC, Intel Xeon).", "rev-vdW-DF2 force constants of an adsorbate by finite differences in our DFT code (110 atoms): 178 s on 16 vCPUs (Intel Xeon)."]}